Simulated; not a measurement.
{"formula": "Cs2V3MoF12", "space_group": "R-3m", "property": "electric field gradients and quadrupole couplings", "method": {"name": "r²SCAN+U (U = 1 eV on V and 2.7 eV on Mo)", "program": "dft", "known_error": "In our tests on 74 crystals, none a known magnet or with a U, 83 quadrupole couplings lay typically 10% from the measured ones, but small ones can be far off, and in four salts with nearly degenerate d orbitals Fe's Mössbauer splittings were mostly 1.6 to 3 times too large."}, "notes": ["The gradients are for atoms at rest. Vzz is the tensor's principal value of largest size. A coupling is the size of eQVzz/h, for the isotope's tabulated quadrupole moment Q (Stone, IAEA, INDC(NDS)-0833, 2021). A site's number counts its element's sites in the structure's order.", "The gradients are those of the magnetic state, whose order, uneven filling of the orbitals or slight distortion can give a site a gradient or an asymmetry that the structure's symmetry forbids. Where it makes a site's atoms differ, the largest is given. An NQR line leaves out the hyperfine field of that order, which would split it.", "The remaining notes are on the crystal's structure and ground state.", "r²SCAN+U can choose the wrong magnetic order, or give one to a crystal that really has none."], "caution": "Some of these results are doubtful; see the notes after them.", "structure": {"cell": {"a": 7.487, "c": 18.557}, "sites": [["Cs", "6c", 0, 0, 0.3805], ["V", "9d", 0.5, 0, 0.5], ["Mo", "3a", 0, 0, 0], ["F", "18h", 0.1283, 0.8717, 0.1884], ["F", "18h", 0.1352, 0.8648, 0.9417]], "relaxed_in": "r²SCAN+U (U = 1 eV on V and 2.7 eV on Mo)", "starting_structure": "a calculated one from the Alexandria database"}, "values": {"sites": {"Cs": {"Vzz_1e21_V_per_m2": -0.13, "asymmetry": 0.0, "isotope": "133Cs", "quadrupole_coupling_size_MHz": 0.011, "highest_NQR_line_MHz": 0.002}, "V": {"Vzz_1e21_V_per_m2": 1.37, "asymmetry": 0.69, "Vzz_axis": "at 50° to its shortest bond (to F)", "isotope": "51V", "quadrupole_coupling_size_MHz": 1.72, "highest_NQR_line_MHz": 0.35}, "Mo": {"Vzz_1e21_V_per_m2": 2.69, "asymmetry": 0.0, "isotope": "95Mo", "quadrupole_coupling_size_MHz": 1.43, "highest_NQR_line_MHz": 0.429}, "F1": {"Vzz_1e21_V_per_m2": 6.06, "asymmetry": 0.33}, "F2": {"Vzz_1e21_V_per_m2": 7.89, "asymmetry": 0.49}}}, "ground_state": {"method": "r²SCAN+U", "program": "dft", "energy_above_hull_meV_per_atom": 0, "magnetic_order": "ferromagnetic", "kind_of_order_is_decided_in_this_method": false}, "notes_on_the_results": {"notes": ["By Löwdin's projections, V's d orbitals hold 3.34 electrons, and dxy + dx²−y² − (dxz + dyz)/2 − dz² is +0.15, with z along the axis of Vzz. These counts move charge from anions to cations, so they compare only between sites with like neighbours, and to about 0.03 electron. A positive imbalance makes Vzz more positive, but uneven p orbitals, which aren't counted, often outweigh it.", "At Cs, Mo, F1 and F2, a coarser mesh of k-points may change the gradient by up to a quarter, or by 0.04 × 10²¹ V/m² where it is small.", "The remaining notes are on the crystal's structure and ground state.", "The lowest calculated mixture of competing phases rests on the fitted energy of Mo, with which that metal's compounds are usually off by 0.1 eV for each of its atoms, and seldom by over 0.3. Alloys and other metal-rich compounds of Mo are left out in r²SCAN+U, and one of them might lower the mixture.", "The magnetic order is undecided, since the lowest states are too close to rank with confidence.", "The electrons with a U may settle in several states, and this is the lowest that a search found in this cell.", "The crystal comes out as a metal with its U, which suits insulators: a U favours moments, and an order of charges or orbitals that would open a gap can be missed."]}, "run_times": {"this_property": ["r²SCAN+U single point with electric field gradients, 2 runs (18 atoms, spin-polarised): 36 s (7×7×7 k-mesh) and 65 s (9×9×9 k-mesh) on 16 vCPUs (Intel Xeon).", "r²SCAN+U single point (18 atoms, 400 k-points, spin-polarised): 47 s on 16 vCPUs (Intel Xeon).", "Together these used 39 vCPU-minutes."]}}